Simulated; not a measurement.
{"fragment": "SiH2F", "formula": "SiH2F", "face": "CoSi₂(111)", "about": "Part of a network of reactions for the thermal atomic layer deposition of CoSi2 on itself. The slab was cut from the crystal at rev-vdW-DF2's lattice (a = 5.349 Å), and is 10.7 Å thick, with its lowest 50% of atoms held and Si outermost. In rev-vdW-DF2 it had the lowest surface energy of 18 endings of 9 low-index faces that aren't polar, each in its smallest cell, at chemical potentials midway between those of the film's equilibria with its two neighbouring solids. In rev-vdW-DF2's tests of this slab with Cl, CO and an adatom, a finer k-mesh than the energies' moved an energy of adsorption by up to 0.02 eV (1.6%), a wider cell (where the site was the same) by 0.01 eV (1.2%), and more held layers by 0.09 eV (7.5%), where the percentages are of those energies' mean size.", "method": "Plane-wave PAW DFT. rev-vdW-DF2 made the structures and vibrations, from starts that learned potentials proposed, and r²SCAN+rVV10, optB88-vdW and RPBE are single points on those structures. optB88-vdW is close kin to rev-vdW-DF2, so their agreement shows little, and RPBE has no dispersion, so it binds large fragments too weakly. A star marks what is adsorbed. Each fragment is alone in its cell on a clean face, where a film that grows is crowded and rough. Energies are electronic, with no zero-point energy unless they say so. The slab is Co36Si72, with its lowest 54 atoms held, in a cell of 1.12 nm² by 27.5 Å, with a dipole correction. Its k-mesh is 2×2 shifted for structures and 3×3 shifted for energies, which are extrapolated from a Gaussian smearing of 0.2 eV. Each energy had a search for lower electronic states. rev-vdW-DF2's also tested for a magnet, and the other methods have spin only where it found one. Free molecules and solids were relaxed in rev-vdW-DF2 too, in cells and meshes of their own, and each method has one cutoff for them and the slab. Atoms count as bonded within 1.22 times the sum of their covalent radii plus 0.1 Å, and hollows of different stacking aren't told apart. Wavenumbers are with the slab held still, so by the reduced mass the stretch of a bond to one of its atoms is too low, by up to about half where that atom is much the lighter.", "search": "The learned potential PET-MAD relaxed 40 starts, which were made by docking it at random sites. It then tried 16 changes to the lowest. Another learned potential relaxed 96 more starts. DFT relaxed 4 of the proposed structures.", "known_errors": ["Against 9 binding energies of H, O and small molecules on Ru, Rh and Ir, derived from measurements, the mean absolute error was 0.33 eV (29% of the mean size) in rev-vdW-DF2, 0.49 (43%) in r²SCAN+rVV10, 0.33 (29%) in optB88-vdW and 0.29 (25%) in RPBE. In rev-vdW-DF2, all of them were too strong. RPBE's error is mostly that of NH₃ and two alkanes, which it binds too weakly or not at all. In rev-vdW-DF2, 7 differences between them of over 0.2 eV (0.61 on average) were 25% off, and 100% had the right sign. So rev-vdW-DF2 missed our pass mark (0.2 eV and 25%, with differences under 50% off and 85% right in sign). Trends between faces are barely tested. No measured case had a halogen, a precursor or a large ligand, or was on Mo or a compound.", "A random 75 early fragments were searched again, about three times as hard and from another seed. In rev-vdW-DF2 that found a state over 0.1 eV lower (3% of a mean formation energy) in 6 of them, by at most 0.8 eV. The larger ones among them had had about 50 to 65 starts on PET-MAD, where later ones have 112."], "first_starts_that_became_something_else_on_PET-MAD": {"SiHF* + H*": 3, "SiH2* + F*": 2}, "formation_energy_eV": {"reaction": "HF(g) + SiH4(g) → SiH2F* + 1.5 H2(g)", "rev-vdW-DF2": -1.99, "r²SCAN+rVV10": -2.19, "optB88-vdW": -2.0, "RPBE": -1.43, "range": "0.76 eV, 40% of their mean size (0.20 eV without RPBE)", "signs": "agree"}, "in_rev-vdW-DF2": {"bonded": "Si to 1 Co and 1 Si", "bonds_to_the_slab_Å": {"Si2–Co(s)": [2.35], "Si2–Si(s)": [2.83]}, "own_bonds_Å": {"F1–Si2": 1.64, "Si2–H3": 1.5, "Si2–H4": 1.5}, "bader_charge_e": -0.01, "bader_charges_e": {"F1": -0.87, "Si2": 2.16, "H3": -0.65, "H4": -0.65}, "work_function_eV": {"clean": 5.15, "with_it": 5.44}, "d_band_centre_of_the_bonded_atoms_when_clean_eV": -1.26, "largest_move_of_a_slab_atom_Å": 0.16, "wavenumbers_cm-1": "59 77 119 159 270 482 721 770 824 899 2086 2090", "poses_and_their_eV_above_it_on_the_structures_mesh": [["Si to 1 Co and 1 Si", 0.0], ["Si to 1 Co and 2 Si; H to 1 Si", 0.14], ["Si to 1 Si", 0.37]], "structure_Å": "F1 0.00 0.00 2.53; Si2 0.01 1.48 1.84; H3 1.22 2.15 2.41; H4 -1.20 2.17 2.41; Co(s) 0.02 1.38 -0.51; Si(s) 0.01 3.63 -0.02"}, "run_times": ["a search for a fragment's poses with the learned potential PET-MAD (112 atoms): 470 s on 16 vCPUs (Intel Xeon).", "relaxations with a learned potential, and not DFT (112 atoms): 17 s on one shared H100.", "rev-vdW-DF2 relaxation of a slab, 5 runs (108 to 112 atoms): 32 to 186 s each on 16 vCPUs (AMD EPYC, Intel Xeon).", "rev-vdW-DF2 single point on a slab, with a search for lower electronic states, 3 runs (108 to 112 atoms): 19 to 255 s each on 16 vCPUs (AMD EPYC).", "r²SCAN+rVV10 single point on a slab, with a search for lower electronic states, 2 runs (108 to 112 atoms): 115 to 288 s each on 16 vCPUs (AMD EPYC, Intel Xeon).", "optB88-vdW single point on a slab, with a search for lower electronic states, 2 runs (108 to 112 atoms): 45 to 70 s each on 16 vCPUs (AMD EPYC, Intel Xeon).", "RPBE single point on a slab, with a search for lower electronic states, 2 runs (108 to 112 atoms): 34 to 86 s each on 16 vCPUs (AMD EPYC, Intel Xeon).", "rev-vdW-DF2 force constants of an adsorbate by finite differences in the DFT code (112 atoms): 333 s on 16 vCPUs (AMD EPYC)."]}